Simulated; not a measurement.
{"formula": "ZrFeRhIn", "space_group": "F-43m", "property": "band gap", "method": {"name": "HSE06, without phonons or spin–orbit coupling", "program": "dft", "known_error": "In our tests HSE06 closed several narrow gaps, of up to 0.3 eV, and an optical one of 0.75 eV. A zero can also be false where the real crystal has a lower symmetry."}, "notes": ["The remaining notes are on the crystal's structure and ground state.", "r²SCAN puts the magnetic metals Cr, Fe and Co too low in energy beside many of their compounds, so one that has been made can seem unstable, most of all where that element is among its competing phases.", "A non-collinear magnetic order, of which none was calculated, may be lower.", "r²SCAN can give a metal moments that are too large, or that the real one lacks, and can choose the wrong order."], "caution": "The crystal's structure or ground state is in some doubt; see the notes after the results.", "structure": {"cell": {"a": 6.441}, "sites": [["Zr", "4a", 0, 0, 0], ["Fe", "4c", 0.25, 0.25, 0.25], ["Rh", "4d", 0.75, 0.75, 0.75], ["In", "4b", 0.5, 0.5, 0.5]], "relaxed_in": "r²SCAN", "starting_structure": "a calculated one from the Open Quantum Materials Database"}, "values": {"band_gap_eV": 0.0}, "ground_state": {"method": "r²SCAN", "program": "dft", "energy_above_hull_meV_per_atom": 142, "band_gap_eV": 0.0, "magnetic_order": "antiferromagnetic"}, "notes_on_the_results": {"notes": ["The remaining notes are on the crystal's structure and ground state.", "In its magnetic order, a distortion strains the crystal by up to 1.1%, which is averaged out in the structure that is given."]}, "run_times": {"this_property": ["HSE06 single point with band energies (8 atoms, 108 k-points, bands at 8 k-points, spin-polarised): 9.1 min on 16 vCPUs (Intel Xeon).", "HSE06 single point (8 atoms, 108 k-points, spin-polarised): 93 s on 16 vCPUs (Intel Xeon).", "Together these used 2.8 vCPU-hours."]}}